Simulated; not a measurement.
{"series": "Responses to fields and strains: Hf0.75Zr0.25O2 with 2 X on cation sites and 2 anion vacancies, in a cell of 32 formula units, stress-free", "what_changes": "the element X", "about": "These values are gathered from the members' own records, and the series may have further members that aren't given here. A pair of members is compared in the methods that have both. The methods disagree on it if two put it in opposite orders, each by more than any stated margin, and it's otherwise too close to tell if one is within that margin. Signs are counted likewise. A percentage is null where the mean size is within the margin. Agreement between methods doesn't show that they're right.", "quantities": [{"quantity": "the polar phase's mean static permittivity", "methods_and_checks": ["DFT, for one domain at 0 K, from structures that the learned potential PET-MAD proposed. Each functional has its own relaxations. Against measurements, the static permittivity of stress-free cells in r²SCAN+rVV10 had errors of −31 to +145% (8 values) in HfO2 and its alloys and −11 to +27% (6 values) in ZrO2 and its alloys."], "members": [{"member": "Sr", "r²SCAN+rVV10": 22.0, "r²SCAN": 22.8, "PBEsol": 23.3, "LDA": 22.0, "HSE06": 22.2}, {"member": "Mg", "r²SCAN+rVV10": 21.6, "r²SCAN": 22.1, "PBEsol": 22.8, "LDA": 21.9, "HSE06": 21.3}, {"member": "Ca", "r²SCAN+rVV10": 21.6, "r²SCAN": 22.2, "PBEsol": 22.8, "LDA": 21.7, "HSE06": 21.4}, {"member": "Ba", "r²SCAN+rVV10": 22.3, "r²SCAN": 23.2, "PBEsol": 23.8, "LDA": 22.3, "HSE06": 22.8}], "agreement": {"margin": 0.2, "all methods": {"on_each_member's_sign": {"agree": 4, "disagree": 0}, "on_each_pair's_order": {"agree": 4, "disagree": 0, "too_close_to_tell": 2}}, "r²SCAN against r²SCAN+rVV10": {"on_each_member's_sign": {"agree": 4, "disagree": 0}, "on_each_pair's_order": {"agree": 5, "disagree": 0, "too_close_to_tell": 1}, "mean_difference": 0.7, "mean_absolute_difference_as_percent_of_the_mean_size": 3.2, "mean_absolute_difference_in_changes_between_members_as_percent_of_their_mean_size": 56.0}, "PBEsol against r²SCAN+rVV10": {"on_each_member's_sign": {"agree": 4, "disagree": 0}, "on_each_pair's_order": {"agree": 5, "disagree": 0, "too_close_to_tell": 1}, "mean_difference": 1.3, "mean_absolute_difference_as_percent_of_the_mean_size": 5.9, "mean_absolute_difference_in_changes_between_members_as_percent_of_their_mean_size": 40.0}, "LDA against r²SCAN+rVV10": {"on_each_member's_sign": {"agree": 4, "disagree": 0}, "on_each_pair's_order": {"agree": 4, "disagree": 0, "too_close_to_tell": 2}, "mean_difference": 0.1, "mean_absolute_difference_as_percent_of_the_mean_size": 0.5, "mean_absolute_difference_in_changes_between_members_as_percent_of_their_mean_size": 40.0}, "HSE06 against r²SCAN+rVV10": {"on_each_member's_sign": {"agree": 4, "disagree": 0}, "on_each_pair's_order": {"agree": 5, "disagree": 0, "too_close_to_tell": 1}, "mean_difference": 0.05, "mean_absolute_difference_as_percent_of_the_mean_size": 1.4, "mean_absolute_difference_in_changes_between_members_as_percent_of_their_mean_size": 112.0}}}, {"quantity": "the polar phase's e33, in C/m²", "methods_and_checks": ["DFT, for one domain at 0 K, from structures that the learned potential PET-MAD proposed. Each functional has its own relaxations. Signs are for an axis along the polarisation, as counted from the fluorite structure. This quantity wasn't checked against measurements in HfO2 or ZrO2."], "members": [{"member": "Sr", "r²SCAN": -1.28, "PBEsol": -1.34, "LDA": -1.55}, {"member": "Mg", "r²SCAN": -0.75, "PBEsol": -0.82, "LDA": -0.93, "HSE06": -0.75}, {"member": "Ca", "r²SCAN": -1.05, "PBEsol": -1.12, "LDA": -1.29, "HSE06": -1.0}, {"member": "Ba", "r²SCAN": -1.38, "PBEsol": -1.48, "LDA": -1.69, "HSE06": -1.39}]}, {"quantity": "the polar phase's d33 with its plane clamped, in pm/V", "methods_and_checks": ["DFT, for one domain at 0 K, from structures that the learned potential PET-MAD proposed. Each functional has its own relaxations. Signs are for an axis along the polarisation, as counted from the fluorite structure. This quantity wasn't checked against measurements in HfO2 or ZrO2."], "members": [{"member": "Sr", "r²SCAN": -3.61, "PBEsol": -3.94, "LDA": -4.38, "HSE06": -3.37}, {"member": "Mg", "r²SCAN": -1.89, "PBEsol": -2.13, "LDA": -2.31, "HSE06": -1.86}, {"member": "Ca", "r²SCAN": -2.78, "PBEsol": -3.09, "LDA": -3.41, "HSE06": -2.58}, {"member": "Ba", "r²SCAN": -4.11, "PBEsol": -4.59, "LDA": -5.09, "HSE06": -4.09}]}, {"quantity": "the tetragonal phase's mean static permittivity", "methods_and_checks": ["DFT, for one domain at 0 K, from structures that the learned potential PET-MAD proposed. Each functional has its own relaxations. Against measurements, the static permittivity of stress-free cells in r²SCAN+rVV10 had errors of −31 to +145% (8 values) in HfO2 and its alloys and −11 to +27% (6 values) in ZrO2 and its alloys."], "members": [{"member": "Sr", "note": "In every method the tetragonal cell has distorted with the cell's own period, and only 31 to 40% of the Hf and Zr that could have eight bonds keep them. That can halve its permittivity. The tetragonal phase's ions don't respond linearly to fields of ±1 MV/cm in r²SCAN+rVV10, so its linear values may hold only for much smaller ones.", "r²SCAN+rVV10": 28.5, "r²SCAN": 30.2, "PBEsol": 31.5, "LDA": 39.7, "HSE06": 28.7}, {"member": "Mg", "note": "In every method the tetragonal cell has distorted with the cell's own period, and only 49 to 53% of the Hf and Zr that could have eight bonds keep them. That can halve its permittivity.", "r²SCAN+rVV10": 29.0, "r²SCAN": 30.2, "PBEsol": 31.3, "LDA": 28.8, "HSE06": 29.3}, {"member": "Ca", "note": "In every method the tetragonal cell has distorted with the cell's own period, and only 36 to 53% of the Hf and Zr that could have eight bonds keep them. That can halve its permittivity. The tetragonal phase's ions don't respond linearly to fields of ±1 MV/cm in r²SCAN+rVV10, so its linear values may hold only for much smaller ones.", "r²SCAN+rVV10": 30.8, "r²SCAN": 31.7, "PBEsol": 32.6, "LDA": 34.5, "HSE06": 33.5}, {"member": "Ba", "note": "In every method the tetragonal cell has distorted with the cell's own period, and only 31 to 40% of the Hf and Zr that could have eight bonds keep them. That can halve its permittivity. The tetragonal phase's ions don't respond linearly to fields of ±1 MV/cm in r²SCAN+rVV10, so its linear values may hold only for much smaller ones.", "r²SCAN+rVV10": 28.6, "r²SCAN": 29.2, "PBEsol": 29.8, "LDA": 32.2, "HSE06": 27.5}], "agreement": {"margin": 0.3, "all methods": {"on_each_member's_sign": {"agree": 4, "disagree": 0}, "on_each_pair's_order": {"agree": 2, "disagree": 3, "too_close_to_tell": 1}}, "r²SCAN against r²SCAN+rVV10": {"on_each_member's_sign": {"agree": 4, "disagree": 0}, "on_each_pair's_order": {"agree": 4, "disagree": 0, "too_close_to_tell": 2}, "mean_difference": 1.1, "mean_absolute_difference_as_percent_of_the_mean_size": 3.8, "mean_absolute_difference_in_changes_between_members_as_percent_of_their_mean_size": 49.3}, "PBEsol against r²SCAN+rVV10": {"on_each_member's_sign": {"agree": 4, "disagree": 0}, "on_each_pair's_order": {"agree": 4, "disagree": 0, "too_close_to_tell": 2}, "mean_difference": 2.08, "mean_absolute_difference_as_percent_of_the_mean_size": 7.1, "mean_absolute_difference_in_changes_between_members_as_percent_of_their_mean_size": 80.8}, "LDA against r²SCAN+rVV10": {"on_each_member's_sign": {"agree": 4, "disagree": 0}, "on_each_pair's_order": {"agree": 2, "disagree": 3, "too_close_to_tell": 1}, "mean_absolute_difference_as_percent_of_the_mean_size": 16.0, "mean_absolute_difference_in_changes_between_members_as_percent_of_their_mean_size": 469.9}, "HSE06 against r²SCAN+rVV10": {"on_each_member's_sign": {"agree": 4, "disagree": 0}, "on_each_pair's_order": {"agree": 5, "disagree": 0, "too_close_to_tell": 1}, "mean_difference": 0.525, "mean_absolute_difference_as_percent_of_the_mean_size": 3.7, "mean_absolute_difference_in_changes_between_members_as_percent_of_their_mean_size": 157.5}}}, {"quantity": "the monoclinic phase's mean static permittivity", "methods_and_checks": ["DFT, for one domain at 0 K, from structures that the learned potential PET-MAD proposed. Each functional has its own relaxations. Against measurements, the static permittivity of stress-free cells in r²SCAN+rVV10 had errors of −31 to +145% (8 values) in HfO2 and its alloys and −11 to +27% (6 values) in ZrO2 and its alloys."], "members": [{"member": "Sr", "r²SCAN+rVV10": 18.0, "r²SCAN": 18.4, "PBEsol": 18.9, "LDA": 17.9, "HSE06": 17.8}, {"member": "Mg", "r²SCAN+rVV10": 17.0, "r²SCAN": 17.4, "PBEsol": 17.9, "LDA": 17.1, "HSE06": 16.8}, {"member": "Ca", "r²SCAN+rVV10": 17.4, "r²SCAN": 17.9, "PBEsol": 18.4, "LDA": 17.4, "HSE06": 17.2}, {"member": "Ba", "r²SCAN+rVV10": 18.3, "r²SCAN": 18.9, "PBEsol": 19.4, "LDA": 18.3, "HSE06": 18.3}], "agreement": {"margin": 0.2, "all methods": {"on_each_member's_sign": {"agree": 4, "disagree": 0}, "on_each_pair's_order": {"agree": 6, "disagree": 0}}, "r²SCAN against r²SCAN+rVV10": {"on_each_member's_sign": {"agree": 4, "disagree": 0}, "on_each_pair's_order": {"agree": 6, "disagree": 0}, "mean_difference": 0.475, "mean_absolute_difference_as_percent_of_the_mean_size": 2.7, "mean_absolute_difference_in_changes_between_members_as_percent_of_their_mean_size": 15.6}, "PBEsol against r²SCAN+rVV10": {"on_each_member's_sign": {"agree": 4, "disagree": 0}, "on_each_pair's_order": {"agree": 6, "disagree": 0}, "mean_difference": 0.975, "mean_absolute_difference_as_percent_of_the_mean_size": 5.5, "mean_absolute_difference_in_changes_between_members_as_percent_of_their_mean_size": 15.6}, "LDA against r²SCAN+rVV10": {"on_each_member's_sign": {"agree": 4, "disagree": 0}, "on_each_pair's_order": {"agree": 6, "disagree": 0}, "mean_difference": 0.0, "mean_absolute_difference_as_percent_of_the_mean_size": 0.3, "mean_absolute_difference_in_changes_between_members_as_percent_of_their_mean_size": 13.3}, "HSE06 against r²SCAN+rVV10": {"on_each_member's_sign": {"agree": 4, "disagree": 0}, "on_each_pair's_order": {"agree": 6, "disagree": 0}, "mean_difference": -0.15, "mean_absolute_difference_as_percent_of_the_mean_size": 0.8, "mean_absolute_difference_in_changes_between_members_as_percent_of_their_mean_size": 13.3}}}]}